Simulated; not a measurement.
{"film": "RuSi", "face": "CsCl-type RuSi(110)", "precursor": "RuCp2", "co_reactants": ["SiH4", "H2"], "abbreviations": {"CpH": "cyclopentadiene, C5H6", "Cp": "cyclopentadienyl, C5H5"}, "about": "A calculated cycle of thermal atomic layer deposition (ALD), in growth on one face of the film itself, so it says nothing of nucleation on another material. Its values are calculated, and use a measurement only where they say so. The precursor and the process may never have been tried, and volatility wasn't calculated. * marks an adsorbed species, (g) a gas and (s) a solid. Formulas show which atoms are joined, and no multiple bonds.", "caveat": "In rev-vdW-DF2's tests of this slab with Cl, CO and an adatom, a finer k-mesh than the energies' moved an energy of adsorption by up to 0.03 eV (1.5%), a wider cell (where the site was the same) by 0.02 eV (1.1%), and more held layers by 0.04 eV (2.2%), where the percentages are of those energies' mean size. The film is taken to be this form of the crystal, though it may grow in another, or be amorphous.", "series": ["Thermal ALD on CsCl-type RuSi(110) with SiH4 and then H2, in which the metal's precursor changes", "Thermal ALD on CsCl-type RuSi(110) from RuCp2, in which the co-reactant changes", "Thermal ALD from RuCp2 and SiH4 and then H2, in which the film or its face changes"], "conditions": "RuCp2 at 10 Pa for 2 s, then SiH4 at 100 Pa for 10 s, then H2 at 100 Pa for 10 s, each followed by 5 s in vacuum.", "method": {"slab": "The slab was cut from the crystal at rev-vdW-DF2's lattice (a = 2.931 Å), and is 6.3 Å thick, with its lowest 50% of atoms held and Ru and Si outermost. In rev-vdW-DF2 it had the lowest surface energy of 8 endings of 5 low-index faces that aren't polar, each in its smallest cell, at chemical potentials midway between those of the film's equilibria with its two neighbouring solids.", "dft": "Plane-wave PAW DFT in our DFT code. Each adsorbed fragment and each step was calculated alone on a slab about 11 to 14 Å wide. Learned potentials proposed poses and paths, and rev-vdW-DF2 gave the structures and the adsorbates' harmonic vibrations. r²SCAN+rVV10, optB88-vdW and RPBE are single points on those. optB88-vdW is close kin to rev-vdW-DF2, so their agreement shows little. RPBE has no dispersion, and can leave a molecule unbound on those structures, which acts as a false barrier to its landing, so its kinetics means little for bulky precursors.", "network": "The steps were listed by rule: the loss of each ligand, the scissions of small fragments, chosen transfers of H and of ligands, and the ways to volatile products. A step outside that list may be faster. A metal complex or silane that any of our cycles doses is taken only in the pose in which it lands, even where a step makes it on the face. Some have a form that is lower by 0.2 to about 2 eV, so such a step can be far too slow. A larger ligand breaks down only by the one or two routes that a rough search with the learned potential PET-MAD found easiest, and takes H in one order. That choice matters: for one Ru precursor, adding other cycles' carbon fragments cut the growth 7 to 600 times, and the precursor's own deposition thousands of times.", "rates": "Harmonic transition-state theory, on the adsorbates' own modes less a saddle's lowest, with those under 50 cm⁻¹ raised to that, and ideal gases with their full entropy. There's no tunnelling, and equivalent paths count once. Diffusion and a molecule's landing in its adsorbed state are assumed to have no barrier. An atom joins or leaves a solid, with no barrier, as a bare adatom. On a flat face a lone one usually lies well above the solid, so the last ligand may leave more easily at a real step or island. A metal atom can also do so with one of the face's O, as at a kink, and in a further run with one halogen. Either can give etching, which may or may not be real. Where DFT's layers of a compound film's own elements, or of Al or Zn, gather into islands, atoms also pass straight between those and the solids, which can speed etching as well as growth, though a step's values are a lone adatom's. Other atoms first have to leave theirs.", "simulation": "Our own mean-field rate equations, with 15 sites a nm² and nothing fitted to measurements, ran from the clean face for up to 100 cycles. Residues can go on building up for thousands, so even a growth that isn't marked as still changing may later fall, or stop. By-products never return, one with a metal, Si or B but no C or H leaves no faster than its vapour pressure in that functional allows (where it isn't also a reactant, and the calculated solids and 100 Pa of O2 can make it up; RPBE's is often many powers of ten above the others', and can give false etching), and the face keeps its structure. In a cycle, residues stay on top and block the face, and a solid that their chemical potentials favour is only noted. The precursor was also run by itself, on the steps that all its cycles on this face share, and once more with its metal's carbides, nitrides, oxides and phosphides free to grow and one atomic layer of the film within reach. Any carbon of its own can also become graphite, with no barrier, in a third such run, and in no other. In those three its own O, and its N except on a nitride, are crowded as its other fragments are. No other solid has a surface of its own, so the model can miss the growth of an oxide that ends a real window. The cycles ended sooner only where they repeated exactly, or were very slow to integrate. Any others are marked as still changing if their deposit varied by over 5% plus 0.005 atoms a nm² in the last 30, unless they swing. A swing's mean can depend on the time steps. The metal and each calculated compound of the film's two elements can grow, with no barrier to nucleation or to mixing, though a bare metal atom reaches a compound only through its pure solid, and one atomic layer of the earlier film can react in each cycle, or in the whole of a reactant's run by itself. Many windows rest on that depth. Si or B that nothing takes up stays adsorbed, so its dose limits itself by assumption. Bare foreign adatoms that are under 1e-20 a site name no solid, unless the face also holds islands of them, or bare carbon chains.", "crowding": "A fragment's binding weakens as in DFT's layers of it, or of one with the same two or more atoms other than H, and steeply beyond the densest, which a small cell can make too sharp for a large ligand. Any other, and NH3, is raised by the layer's spreading pressure times its van der Waals footprint, and if it's volatile by at most its binding. Any attraction in DFT's layers is left out, unless single atoms gather into islands. A gas with a calculated vapour pressure counts as volatile above 1e-4 Pa, a sharp switch that can itself start or stop the growth. Only this cycle's own layers lend their curves, so another cycle on this face may crowd the same fragment differently. A molecule that may lie on top of the layer takes almost no room, so one that evaporates slowly can pile up past a layer. A metal complex's saddle is raised as its reactants are, and any other by the mean of its two sides. There are no hydrogen bonds between unlike species, so NH3 and H2O are hindered too much. In 5678 of our rev-vdW-DF2 calculations of a fragment or a saddle in a layer of another, made after this rule was chosen, the mean rise was 0.52 eV, and 0.80 eV by this rule, whose mean error was 0.50 eV (77% of the rises' mean size). 40% of those layers were of O, CO, Cl or F, and 75% on pure metals. A full layer can jam, since a step's products need their whole size in it, which can give a false lack of growth. Growth can be very sensitive to those sizes: making one residue 7% smaller cut one cycle's a hundredfold, and giving fragments that differ only in H their own sizes, in place of one, moved some onsets by over 200 K, in several functionals alike. The model also assumes that H crowds only H, that bare metal atoms crowd only each other, that a co-reactant's own O, N, halogen, Si, B, Al or Zn species crowd only each other (but for O beside a halide or oxide precursor), and that all the rest crowd each other. In DFT's layers those groups do crowd each other. The assumption stands in for a real layer's defects and for reactions on top of it, so the groups' amounts can add up to more than a real face holds. One further run has a single group. Where a layer was calculated in two cells, and its lone fragment binds more strongly in the wider one than in the narrower, that gain is left out, as is any smaller repulsion."}, "checks_against_measurements": ["This model missed our pass mark against published processes (70% of each outcome right, and temperatures within 50 K, better than guessing their median and 75% in order). So did an earlier version, whose cases guided its changes. It ran at its own doses, on flat faces, and is fitted to no case, but wasn't built blind to any. Growth counted, self-limited or not, at any temperature that the paper tried, unless one foreign solid stayed favoured. The figures are rev-vdW-DF2's. Its new cases are too few for a pass. Of 6 processes that grew the metal, it grew it in 3, but all of those are just old cases with one more dose. In 6 that grew an oxide or a nitride, it grew no metal, but nothing else either. For 7 precursors, its temperatures of decomposition were a mean 219 K from the published ones (42% of the absolute temperature; +162 K with its sign), or 120 K (23%; +40 K) if their carbon can become graphite, against 85 K for guessing their median. Many of the published ones are only upper bounds, and one is disputed. On the old cases, which are no test of the changes, it grew the metal in 19 of the 24 that did (RPBE in 4, and rev-vdW-DF2 in 2 if every adsorbate crowds every other), and wrongly in 3 of the 11 that didn't. It was off by 78 K (16%; +58 K) in 18 lowest reported temperatures of growth, against 47 K for guessing, and by 267 K (50%; +255 K) in 8 of decomposition, or 126 K (24%; +37 K) with graphite, against 86 K. Temperatures outside 50 to 650 °C count as those ends, and without graphite 9 of the 15 precursors didn't decompose below 650 °C. Most of the processes that grew the metal burn the ligands of Ru, Rh or Ir, and none confirms the model's growth from a chloride, or of a silicide or an aluminide.", "Against the tabulated enthalpies of 26 whole reactions of 12 precursors (halides, carbonyls and RuO₄), for each molecule of precursor, the mean absolute error was 1.57 eV (47% of the mean size) in rev-vdW-DF2, 1.59 (47%) in r²SCAN+rVV10, 1.94 (57%) in optB88-vdW and 1.76 (52%) in RPBE. Every one was too far uphill in every method, so the methods' spread doesn't show this error. VASP repeated three of them in all but RPBE, and was a further 0.05 to 0.36 eV uphill (2% to 13% of the error). In rev-vdW-DF2, 93 differences between them of over 0.3 eV (5.1 on average) were 15% off, and 95% had the right sign. So rev-vdW-DF2 missed our pass mark (0.5 eV and 15%). For 3 that burn two precursors' ligands, the mean absolute error was 5.53 eV (8.9% of the mean size) in rev-vdW-DF2, 4.46 (7.1%) in r²SCAN+rVV10, 5.67 (9.1%) in optB88-vdW and 4.88 (7.8%) in RPBE. So rev-vdW-DF2 missed our pass mark (the same).", "Against 15 barriers of small molecules on Ru, Rh, Ir and NiAl, derived from measurements (three are those of functionals that match molecular beams, one of them RPBE), the mean absolute error was 0.41 eV (46% of the mean size) in rev-vdW-DF2, 0.50 (55%) in r²SCAN+rVV10, 0.35 (39%) in optB88-vdW and 0.16 (18%) in RPBE. On average rev-vdW-DF2 put the 7 from the gas 0.56 eV (77%) too low, the 5 splittings on the surface 0.29 eV (31%) too low and the 3 recombinations 0.28 eV (22%) too high. In rev-vdW-DF2, 29 differences between them of over 0.2 eV (0.87 on average) were 58% off, and 86% had the right sign. So rev-vdW-DF2 missed our pass mark (0.2 eV and 25%, with differences under 50% off and 85% right in sign). RPBE met it. Trends between faces are barely tested. No measured case had a halogen, a precursor or a large ligand, or was on Mo or a silicide.", "Against 9 binding energies of H, O and small molecules on Ru, Rh and Ir, derived from measurements, the mean absolute error was 0.33 eV (29% of the mean size) in rev-vdW-DF2, 0.49 (43%) in r²SCAN+rVV10, 0.33 (29%) in optB88-vdW and 0.29 (25%) in RPBE. In rev-vdW-DF2, all of them were too strong. RPBE's error is mostly that of NH₃ and two alkanes, which it binds too weakly or not at all. In rev-vdW-DF2, 7 differences between them of over 0.2 eV (0.61 on average) were 25% off, and 100% had the right sign. So rev-vdW-DF2 missed our pass mark (0.2 eV and 25%, with differences under 50% off and 85% right in sign). Trends between faces are barely tested. No measured case had a halogen, a precursor or a large ligand, or was on Mo or a compound."], "this_network": {"fragments": 54, "steps": {"with a saddle": 66, "with no saddle on their lowest proposed path": 1, "with an estimated top": 2}, "layers": 12}, "how_steps_are_given": "Each functional's list is the reaction energy and the barrier (electronic, in eV), and log10 of the rate constant per second at 200, 300 and 400 °C. All are for the bare face, and count from reactants that lie apart, so crowding changes them. A rate is the constant times each reactant's coverage, and a landing's is for one site at its dose's pressure. The bonds and the prefactor are rev-vdW-DF2's, and the prefactor goes with the electronic barrier at 300 °C. The lists of fastest steps rank only scissions, chosen transfers and desorption, and not additions or most other reverse steps, which may be faster.", "cycle": {"simulation": "rev-vdW-DF2's at 350 °C", "outcome": "self-limited growth, off the film's composition, with solid SiC favoured", "its last cycle's balance for each Ru atom, to two figures, without traces but with side reactions, which an endless supply of gas can make huge": "RuCp2(g) + H2(g) + 1.5 SiH4(g) → 0.5 Ru2Si3(s) + 0.82 CpH(g) + 2.5 C2H4(g) + 0.089 C2H2(g) + 0.73 CH4(g)", "route": "One closed route along that cycle's net flows, for one unit of Ru2Si3. Others run beside it, so its net reaction needn't be the balance. On balance this route takes up no H2.", "net": {"reaction": "2 RuCp2(g) + 3 SiH4(g) → Ru2Si3(s) + 2 CpH(g) + 5 C2H4(g)", "electronic energy, and free energy at 200, 300 and 400 °C with each gas at 1 bar, in eV": {"rev-vdW-DF2": [-3.72, -5.03, -5.43, -5.83], "r²SCAN+rVV10": [-3.75, -5.05, -5.46, -5.85], "optB88-vdW": [-3.5, -4.81, -5.21, -5.61], "RPBE": [-3.8, -5.1, -5.51, -5.91]}, "agreement": "The functionals agree on the sign at 300 °C, where they differ by up to 0.30 eV, or 6% of its mean size.", "by_other_methods": {"about": "Enthalpy at 298 K, partly from measurement. The gases and the solid's free atoms are in each method, in Gaussians, with rev-vdW-DF2's vibrations. The atoms condense by their elements' measured enthalpies of sublimation (CRC Handbook, 2000), and a compound forms from its elements in rev-vdW-DF2. It has no spin–orbit coupling, whose lowering of a heavy atom would put deposition further downhill. No rate or simulation uses it. Against the tabulated enthalpies of 12 reductions of gaseous halides and oxides by H₂, the mean absolute error was 0.46 eV (20% of the mean size) in ωB97M-V, 0.55 (23%) in ωB97M(2) and 0.35 (15%) in CCSD(T). So ωB97M-V missed our pass mark (0.5 eV and 15%). On the 26 reactions by which the slabs' methods were checked, the mean absolute error was 0.72 eV (21% of the mean size) in ωB97M-V, 0.85 (25%) in ωB97M(2) and 0.32 (9.4%) in CCSD(T). On the 3 that burn ligands, the mean absolute error was 1.68 eV (2.7% of the mean size) in ωB97M-V, 1.68 (2.7%) in ωB97M(2) and 0.32 (2.1%) in CCSD(T) (on the 1 that gave a value). No scored case had Rh or Ir.", "enthalpy_at_25_°C_eV": {"CCSD(T)": -3.05, "ωB97M-V": -3.36, "ωB97M(2)": -1.9}}}, "doses": [{"dose": "RuCp2", "sum": "2 RuCp2(g) → 2 Ru(cyclo[CCHCHCHCH])(Cp)* + H2(g)", "steps": [{"step": "RuCp2(g) → RuCp2*", "times": "2", "rev-vdW-DF2": [-0.57, 0.0, 3.7, 3.7, 3.6], "r²SCAN+rVV10": [-0.71, 0.0, 3.7, 3.7, 3.6], "optB88-vdW": [-0.64, 0.0, 3.7, 3.7, 3.6], "RPBE": [0.42, 0.42, -4.5, -3.5, -2.7]}, {"step": "RuCp2* → Ru(cyclo[CCHCHCHCH])(Cp)* + H*", "times": "2", "rev-vdW-DF2": [-0.98, 0.32, 9.9, 10.3, 10.6], "r²SCAN+rVV10": [-0.97, 0.37, 9.4, 9.9, 10.2], "optB88-vdW": [-0.88, 0.39, 9.1, 9.6, 10.0], "RPBE": [0.08, 0.67, 6.2, 7.2, 8.0], "bonds_at_the_saddle": "C–H 1.57 Å", "log10_prefactor": 13.1}, {"step": "2 H* → H2*", "rev-vdW-DF2": [0.1, 0.2, 10.9, 11.2, 11.5], "r²SCAN+rVV10": [0.07, 0.17, 11.2, 11.5, 11.7], "optB88-vdW": [0.12, 0.24, 10.4, 10.8, 11.2], "RPBE": [0.05, 0.16, 11.3, 11.6, 11.8], "bonds_at_the_saddle": "H–H 1.32 Å", "log10_prefactor": 12.9}, {"step": "H2* → H2(g)", "rev-vdW-DF2": [0.35, 0.35, 11.5, 12.1, 12.4], "r²SCAN+rVV10": [0.48, 0.48, 10.1, 10.9, 11.4], "optB88-vdW": [0.26, 0.26, 12.5, 12.8, 13.1], "RPBE": [13.0, 13.1, 13.1], "log10_prefactor": 15.1}]}, {"dose": "SiH4", "sum": "3 SiH4(g) → 6 H2(g) + 3 Si*", "steps": [{"step": "SiH4(g) → SiH4*", "times": "3", "rev-vdW-DF2": [-1.57, 0.0, 5.2, 5.1, 5.1], "r²SCAN+rVV10": [-1.78, 0.0, 5.2, 5.1, 5.1], "optB88-vdW": [-1.37, 0.0, 5.2, 5.1, 5.1], "RPBE": [-0.94, 0.0, 5.2, 5.1, 5.1]}, {"step": "SiH4* → SiH3* + H*, with no saddle by assumption", "times": "3", "note": "Many starts of SiH4* fell apart as they relaxed on the learned potential PET-MAD, so the simulation lets it split and rejoin with no saddle, beside any path that has one. DFT didn't test that.", "reaction_energy_eV": {"rev-vdW-DF2": 0.0, "r²SCAN+rVV10": 0.05, "optB88-vdW": -0.03, "RPBE": 0.03}}, {"step": "SiH3* → SiH2* + H*", "times": "3", "rev-vdW-DF2": [0.3, 0.61, 7.8, 8.9, 9.6], "r²SCAN+rVV10": [0.36, 0.72, 6.7, 7.9, 8.8], "optB88-vdW": [0.3, 0.64, 7.5, 8.6, 9.4], "RPBE": [0.33, 0.67, 7.2, 8.4, 9.2], "bonds_at_the_saddle": "Si–H 3.53 Å", "log10_prefactor": 14.2}, {"step": "SiH2* → SiH* + H*", "times": "3", "rev-vdW-DF2": [0.11, 0.44, 9.3, 10.0, 10.5], "r²SCAN+rVV10": [0.06, 0.43, 9.4, 10.1, 10.6], "optB88-vdW": [0.2, 0.55, 8.2, 9.1, 9.7], "RPBE": [0.21, 0.57, 8.0, 9.0, 9.6], "bonds_at_the_saddle": "Si–H 3.46 Å", "log10_prefactor": 13.9}, {"step": "SiH* → Si* + H*", "times": "3", "rev-vdW-DF2": [0.17, 0.42, 9.6, 10.3, 10.8], "r²SCAN+rVV10": [0.28, 0.58, 8.0, 9.0, 9.7], "optB88-vdW": [0.19, 0.46, 9.2, 9.9, 10.5], "RPBE": [0.26, 0.51, 8.6, 9.5, 10.1], "bonds_at_the_saddle": "Si–H 2.82 Å", "log10_prefactor": 14.0}, {"step": "2 H* → H2*", "times": "6", "values": "as above"}, {"step": "H2* → H2(g)", "times": "6", "values": "as above"}]}, {"dose": "H2", "sum": "2 Ru(cyclo[CCHCHCHCH])(Cp)* + 7 H2(g) + 3 Si* → Ru2Si3(s) + 2 CpH(g) + 5 C2H4(g)", "steps": [{"step": "Ru(cyclo[CCHCHCHCH])(Cp)* → Ru(Cp)* + cyclo[CCHCHCHCH]*", "times": "2", "rev-vdW-DF2": [0.43, 1.12, 1.3, 3.3, 4.8], "r²SCAN+rVV10": [0.37, 1.12, 1.3, 3.4, 4.8], "optB88-vdW": [0.37, 1.09, 1.6, 3.6, 5.0], "RPBE": [0.26, 0.97, 2.9, 4.7, 5.9], "bonds_at_the_saddle": "Ru–C 3.26 Å", "log10_prefactor": 13.2}, {"step": "Ru(Cp)* → Ru(cyclo[CCHCHCHCH])* + H*", "times": "2", "rev-vdW-DF2": [0.67, 1.44, -1.7, 0.7, 2.4], "r²SCAN+rVV10": [0.72, 1.54, -2.8, -0.2, 1.6], "optB88-vdW": [0.79, 1.6, -3.4, -0.7, 1.2], "RPBE": [0.98, 1.73, -4.8, -1.9, 0.2], "bonds_at_the_saddle": "C–H 1.74 Å", "log10_prefactor": 13.3}, {"step": "Ru(cyclo[CCHCHCHCH])* → Ru* + cyclo[CCHCHCHCH]*", "times": "2", "note": "Its lowest proposed path only rose, with no saddle, so the barrier is a lower bound for that path.", "rev-vdW-DF2": [1.29, 1.74, -4.7, -1.5, 0.7], "r²SCAN+rVV10": [1.18, 1.79, -5.2, -1.9, 0.4], "optB88-vdW": [1.15, 1.6, -3.2, -0.3, 1.8], "RPBE": [1.38, 1.75, -4.8, -1.6, 0.7], "log10_prefactor": 13.8}, {"step": "cyclo[CCHCHCHCH]* → CHCHCHCHC*", "times": "2", "rev-vdW-DF2": [0.21, 1.29, -0.3, 2.0, 3.7], "r²SCAN+rVV10": [0.17, 1.36, -1.0, 1.5, 3.2], "optB88-vdW": [0.01, 1.35, -0.9, 1.6, 3.3], "RPBE": [0.22, 1.38, -1.2, 1.3, 3.1], "bonds_at_the_saddle": "C–C 2.08 Å", "log10_prefactor": 13.4}, {"step": "CHCHCHCHC* → CHCHCHC* + CH*", "times": "2", "rev-vdW-DF2": [0.71, 1.14, 1.1, 3.1, 4.6], "r²SCAN+rVV10": [0.69, 1.22, 0.2, 2.4, 3.9], "optB88-vdW": [0.98, 1.41, -1.8, 0.7, 2.5], "RPBE": [1.12, 1.35, -1.2, 1.2, 2.9], "bonds_at_the_saddle": "C–C 1.98 Å", "log10_prefactor": 13.1}, {"step": "CHCHCHC* → CHCHC* + CH*", "times": "2", "rev-vdW-DF2": [0.31, 1.54, -2.5, 0.2, 2.1], "r²SCAN+rVV10": [0.36, 1.6, -3.2, -0.3, 1.7], "optB88-vdW": [0.23, 1.63, -3.5, -0.6, 1.5], "RPBE": [0.34, 1.57, -2.8, 0.0, 1.9], "bonds_at_the_saddle": "C–C 2.14 Å", "log10_prefactor": 13.7}, {"step": "CHCHC* → CHC* + CH*", "times": "2", "rev-vdW-DF2": [0.96, 1.49, -1.6, 1.1, 2.9], "r²SCAN+rVV10": [0.94, 1.5, -1.7, 1.0, 2.9], "optB88-vdW": [1.07, 1.61, -2.8, 0.1, 2.1], "RPBE": [1.08, 1.64, -3.2, -0.2, 1.8], "bonds_at_the_saddle": "C–C 2.09 Å", "log10_prefactor": 14.2}, {"step": "H2(g) → H2*", "times": "7", "rev-vdW-DF2": [-0.35, 0.0, 5.8, 5.7, 5.7], "r²SCAN+rVV10": [-0.48, 0.0, 5.8, 5.7, 5.7], "optB88-vdW": [-0.26, 0.0, 5.8, 5.7, 5.7], "RPBE": [0.0, 4.9, 4.8, 4.8]}, {"step": "H2* → 2 H*", "times": "7", "rev-vdW-DF2": [-0.1, 0.09, 12.7, 12.8, 12.8], "r²SCAN+rVV10": [-0.07, 0.09, 12.7, 12.8, 12.8], "optB88-vdW": [-0.12, 0.12, 12.4, 12.5, 12.6], "RPBE": [-0.05, 0.1, 12.6, 12.7, 12.8], "bonds_at_the_saddle": "H–H 1.32 Å", "log10_prefactor": 13.6}, {"step": "cyclo[CCHCHCHCH]* + H* → (Cp)*", "times": "2", "rev-vdW-DF2": [-0.36, 0.77, 5.0, 6.4, 7.4], "r²SCAN+rVV10": [-0.33, 0.84, 4.3, 5.8, 6.9], "optB88-vdW": [-0.3, 0.84, 4.2, 5.8, 6.9], "RPBE": [-0.35, 0.67, 6.1, 7.3, 8.2], "bonds_at_the_saddle": "C–H 1.70 Å", "log10_prefactor": 13.2}, {"step": "(Cp)* + H* → CpH*", "times": "2", "rev-vdW-DF2": [-0.29, 0.78, 5.4, 6.8, 7.8], "r²SCAN+rVV10": [-0.29, 0.81, 5.0, 6.5, 7.6], "optB88-vdW": [-0.3, 0.74, 5.7, 7.1, 8.0], "RPBE": [-0.39, 0.61, 7.1, 8.2, 9.0], "bonds_at_the_saddle": "C–H 1.65 Å", "log10_prefactor": 13.6}, {"step": "CpH* → CpH(g)", "times": "2", "rev-vdW-DF2": [1.41, 1.41, 3.9, 6.3, 8.0], "r²SCAN+rVV10": [1.52, 1.52, 2.7, 5.4, 7.2], "optB88-vdW": [1.28, 1.28, 5.3, 7.5, 9.0], "RPBE": [0.1, 0.1, 13.0, 13.1, 13.1], "log10_prefactor": 18.7}, {"step": "CHC* + H* → CH2C*", "times": "2", "rev-vdW-DF2": [-0.85, 0.59, 6.3, 7.4, 8.2], "r²SCAN+rVV10": [-0.84, 0.6, 6.2, 7.3, 8.1], "optB88-vdW": [-0.92, 0.62, 5.9, 7.1, 7.9], "RPBE": [-0.91, 0.6, 6.2, 7.3, 8.1], "bonds_at_the_saddle": "C–H 1.62 Å", "log10_prefactor": 12.6}, {"step": "CH2C* + H* → CH2CH*", "times": "2", "rev-vdW-DF2": [-0.04, 0.21, 10.4, 10.8, 11.1], "r²SCAN+rVV10": [-0.1, 0.21, 10.5, 10.9, 11.1], "optB88-vdW": [-0.03, 0.25, 10.0, 10.4, 10.8], "RPBE": [-0.08, 0.21, 10.4, 10.8, 11.1], "bonds_at_the_saddle": "C–H 1.62 Å", "log10_prefactor": 12.7}, {"step": "2 CH* → C2H2*", "times": "3", "rev-vdW-DF2": [-0.45, 0.74, 5.1, 6.5, 7.5], "r²SCAN+rVV10": [-0.54, 0.74, 5.1, 6.5, 7.5], "optB88-vdW": [-0.45, 0.76, 4.9, 6.3, 7.3], "RPBE": [-0.65, 0.67, 5.8, 7.1, 8.0], "bonds_at_the_saddle": "C–C 1.99 Å", "log10_prefactor": 13.0}, {"step": "C2H2* + H* → CH2CH*", "times": "3", "rev-vdW-DF2": [-0.51, 0.33, 9.3, 9.9, 10.4], "r²SCAN+rVV10": [-0.51, 0.42, 8.3, 9.1, 9.7], "optB88-vdW": [-0.5, 0.37, 8.8, 9.5, 10.0], "RPBE": [-0.54, 0.31, 9.5, 10.1, 10.5], "bonds_at_the_saddle": "C–H 1.63 Å", "log10_prefactor": 12.8}, {"step": "CH2CH* + H* → C2H4*", "times": "5", "rev-vdW-DF2": [-0.3, 0.6, 6.5, 7.6, 8.5], "r²SCAN+rVV10": [-0.23, 0.73, 5.0, 6.5, 7.5], "optB88-vdW": [-0.39, 0.62, 6.3, 7.5, 8.3], "RPBE": [-0.57, 0.48, 7.8, 8.7, 9.4], "bonds_at_the_saddle": "C–H 1.70 Å", "log10_prefactor": 12.9}, {"step": "C2H4* → C2H4(g)", "times": "5", "rev-vdW-DF2": [0.98, 0.98, 6.7, 8.3, 9.5], "r²SCAN+rVV10": [1.08, 1.08, 5.6, 7.4, 8.7], "optB88-vdW": [0.92, 0.92, 7.3, 8.8, 9.9], "RPBE": [0.29, 0.29, 13.0, 13.1, 13.1], "log10_prefactor": 17.0}, {"step": "Ru* → Ru(s)", "times": "2", "reaction_energy_eV": {"rev-vdW-DF2": -1.86, "r²SCAN+rVV10": -1.65, "optB88-vdW": -1.77, "RPBE": -1.63}}, {"step": "2/3 Ru(s) + Si* → 1/3 Ru2Si3(s)", "times": "3", "reaction_energy_eV": {"rev-vdW-DF2": -1.12, "r²SCAN+rVV10": -1.31, "optB88-vdW": -1.09, "RPBE": -1.26}}]}]}, "competing_reactions": {"fastest_steps_of_each_reactant_and_ligand": {"RuCp2*": [{"step": "RuCp2* → RuCp2(g)", "rev-vdW-DF2": [0.57, 0.57, 10.6, 11.5, 12.1], "r²SCAN+rVV10": [0.71, 0.71, 9.1, 10.2, 11.0], "optB88-vdW": [0.64, 0.64, 9.8, 10.8, 11.5], "RPBE": [-0.42, 0.0, 13.0, 13.1, 13.1], "log10_prefactor": 16.5}, {"step": "RuCp2* + H* → Ru(Cp)* + CpH*", "note": "Its top isn't a converged saddle, but is held where a learned potential's was.", "rev-vdW-DF2": [-1.2, 10.8, 11.0, 11.1], "r²SCAN+rVV10": [-1.22, 0.19, 10.1, 10.4, 10.7], "optB88-vdW": [-1.11, 0.08, 11.4, 11.5, 11.6], "RPBE": [-0.4, 0.08, 11.3, 11.4, 11.5], "log10_prefactor": 12.1}, {"step": "RuCp2* → Ru(cyclo[CCHCHCHCH])(Cp)* + H*", "values": "as above"}], "SiH4*": [{"step": "SiH4* → SiH3* + H*, with no saddle by assumption", "values": "as above"}, {"step": "SiH4* → SiH3* + H*", "rev-vdW-DF2": [0.0, 0.35, 10.1, 10.7, 11.2], "r²SCAN+rVV10": [0.05, 0.44, 9.2, 9.9, 10.5], "optB88-vdW": [-0.03, 0.36, 10.1, 10.7, 11.2], "RPBE": [0.03, 0.41, 9.6, 10.3, 10.8], "bonds_at_the_saddle": "Si–H 3.26 Å", "log10_prefactor": 13.9}, {"step": "SiH4* → SiH4(g)", "rev-vdW-DF2": [1.57, 1.57, -0.4, 2.4, 4.4], "r²SCAN+rVV10": [1.78, 1.78, -2.7, 0.5, 2.8], "optB88-vdW": [1.37, 1.37, 1.7, 4.2, 5.9], "RPBE": [0.94, 0.94, 6.3, 7.9, 9.1], "log10_prefactor": 16.2}], "H2*": [{"step": "H2* → 2 H*", "values": "as above"}, {"step": "H2* → H2(g)", "values": "as above"}], "(Cp)*": [{"step": "(Cp)* → cyclo[CCHCHCHCH]* + H*", "rev-vdW-DF2": [0.36, 1.13, 3.2, 5.1, 6.5], "r²SCAN+rVV10": [0.33, 1.17, 2.9, 4.9, 6.2], "optB88-vdW": [0.3, 1.15, 3.1, 5.0, 6.4], "RPBE": [0.35, 1.02, 4.4, 6.1, 7.3], "bonds_at_the_saddle": "C–H 1.70 Å", "log10_prefactor": 15.1}]}, "the_precursor_alone": {"about": "One dose and purge of the precursor on the clean face at 400 °C, in rev-vdW-DF2's simulation.", "gases_given_off_less_taken_up_per_nm2": {"H2(g)": 3.0, "RuCp2(g)": -1.4, "C2H2(g)": 0.8}, "left_on_each_nm2": {"CHCHC*": 3.1, "C2*": 1.4, "CHC*": 0.11, "cyclo[CCHCHCHCH]*": 0.074}, "one_of_its_routes": "3 RuSi(s) + RuCp2(g) → Ru4Si3(s) + 2 CHCHC* + 3 H2(g) + 2 C2*", "steps": [{"step": "RuCp2(g) → RuCp2*", "values": "as above"}, {"step": "RuCp2* → Ru(cyclo[CCHCHCHCH])(Cp)* + H*", "values": "as above"}, {"step": "Ru(cyclo[CCHCHCHCH])(Cp)* → Ru(Cp)* + cyclo[CCHCHCHCH]*", "values": "as above"}, {"step": "Ru(Cp)* → Ru(cyclo[CCHCHCHCH])* + H*", "values": "as above"}, {"step": "Ru(cyclo[CCHCHCHCH])* → Ru* + cyclo[CCHCHCHCH]*", "values": "as above"}, {"step": "cyclo[CCHCHCHCH]* → CHCHCHCHC*", "times": "2", "values": "as above"}, {"step": "CHCHCHCHC* → CHCHCHC* + CH*", "times": "2", "values": "as above"}, {"step": "CHCHCHC* → CHCHC* + CH*", "times": "2", "values": "as above"}, {"step": "CH* → C* + H*", "times": "4", "rev-vdW-DF2": [0.42, 1.08, 3.0, 4.8, 6.1], "r²SCAN+rVV10": [0.34, 1.17, 2.0, 4.0, 5.4], "optB88-vdW": [0.44, 1.0, 3.9, 5.5, 6.7], "RPBE": [0.61, 1.19, 1.8, 3.8, 5.2], "bonds_at_the_saddle": "C–H 1.75 Å", "log10_prefactor": 14.3}, {"step": "2 C* → C2*", "times": "2", "note": "Its top isn't a converged saddle, but is held where a learned potential's was.", "rev-vdW-DF2": [-0.04, 0.5, 2.7, 4.3], "r²SCAN+rVV10": [0.17, 1.46, -2.1, 0.6, 2.5], "optB88-vdW": [-0.14, 1.2, 0.7, 2.9, 4.4], "RPBE": [-0.55, 1.02, 2.6, 4.4, 5.7], "log10_prefactor": 13.4}, {"step": "2 H* → H2*", "times": "3", "values": "as above"}, {"step": "H2* → H2(g)", "times": "3", "values": "as above"}, {"step": "Ru* → Ru(s)", "values": "as above"}, {"step": "4 RuSi(s) → Ru4Si3(s) + Si*", "times": "3/4", "reaction_energy_eV": {"rev-vdW-DF2": 1.35, "r²SCAN+rVV10": 1.62, "optB88-vdW": 1.16, "RPBE": 1.5}}, {"step": "4/3 Ru(s) + Si* → 1/3 Ru4Si3(s)", "times": "3/4", "reaction_energy_eV": {"rev-vdW-DF2": -1.29, "r²SCAN+rVV10": -1.57, "RPBE": -1.47}}]}, "by_thermodynamics": {"about": "Each reactant's most favourable overall reaction by itself or with the film, whatever its rate, among the calculated solids and this network's gases, by rev-vdW-DF2's free energy at 300 °C.", "RuCp2": {"reaction": "RuCp2(g) → Ru(s) + 15/2 C(s) + 5/2 CH4(g)", "electronic energy, and free energy at 200, 300 and 400 °C with each gas at 1 bar, in eV": {"rev-vdW-DF2": [-4.56, -5.42, -5.58, -5.74], "r²SCAN+rVV10": [-4.64, -5.5, -5.66, -5.82], "optB88-vdW": [-4.73, -5.59, -5.76, -5.91], "RPBE": [-3.37, -4.23, -4.39, -4.54]}, "agreement": "The functionals agree on the sign at 300 °C, where they differ by up to 1.37 eV, or 26% of its mean size."}, "SiH4": {"reaction": "2 RuSi(s) + SiH4(g) → Ru2Si3(s) + 2 H2(g)", "electronic energy, and free energy at 200, 300 and 400 °C with each gas at 1 bar, in eV": {"rev-vdW-DF2": [-0.82, -1.31, -1.4, -1.49], "r²SCAN+rVV10": [-0.67, -1.16, -1.25, -1.34], "optB88-vdW": [-0.82, -1.3, -1.39, -1.49], "RPBE": [-0.56, -1.05, -1.14, -1.23]}, "agreement": "The functionals agree on the sign at 300 °C, where they differ by up to 0.26 eV, or 20% of its mean size."}, "H2": "none"}, "decomposition_in_the_gas": {"method": "Single points in Gaussian bases in our DFT code, on PBE0-D3(BJ) structures, for the single steps that a search with the learned potential OrbMol-v2 found likeliest. Saddles have transition-state theory's rates, and bonds that break without one a ceiling, from rejoining at every collision. The rates are for 10 Pa of the vapour in 100 Pa of N2, and are forward ones alone, so less is lost where the products rejoin. Surfaces, chains and routes of several steps aren't counted, and can be far faster. Against 5 measured rates of silanes' and aluminium alkyls' eliminations at high pressure, the rates were off by a mean factor of 18.1 in ωB97M-V, 19.8 in PBE0-D3(BJ) and 86.0 in r²SCAN-D4. As free-energy barriers, in ωB97M-V, 8 differences between them of over 0.2 eV (0.68 on average) were 29% off, and 100% had the right sign. So ωB97M-V missed our pass mark (tenfold, with differences under 50% off and 85% right in sign). No transition metal's rate was checked, nor the slowing at low pressure. These rates aren't in the simulation.", "RuCp2": {"fastest_at_400_°C": "RuCp2 → Ru(cyclo[CCHCHCHCH])Cp + H", "log10 of a ceiling on the calculated channels' forward rate per second at 200, 300 and 400 °C": {"ωB97M-V": [-35.8, -26.4, -19.7], "PBE0-D3(BJ)": [-33.4, -24.4, -18.0], "r²SCAN-D4": [-32.1, -23.3, -17.1], "ωB97M(2)": [-35.1, -25.8, -19.2], "CCSD(T)": [-34.8, -25.5, -19.0]}}, "SiH4": {"fastest_at_400_°C": "SiH4 → SiH2 + H2", "doubts": ["This molecule is one of the check's. At 837 °C and high pressure, ωB97M-V's rate for single molecules is 7.4 times too slow."], "log10 of the calculated channels' forward rate per second at 200, 300 and 400 °C": {"ωB97M-V": [-13.9, -9.4, -6.3], "PBE0-D3(BJ)": [-14.8, -10.2, -6.9], "r²SCAN-D4": [-15.2, -10.5, -7.2], "ωB97M(2)": [-14.9, -10.2, -7.0], "CCSD(T)": [-14.4, -9.8, -6.7]}}, "H2": {"fastest_at_400_°C": "H2 → 2 H", "log10 of a ceiling on the calculated channels' forward rate per second at 200, 300 and 400 °C": {"ωB97M-V": [-39.8, -31.6, -25.8], "PBE0-D3(BJ)": [-38.0, -30.1, -24.5], "r²SCAN-D4": [-39.4, -31.3, -25.6], "ωB97M(2)": [-39.8, -31.6, -25.8], "CCSD(T)": [-40.2, -31.9, -26.1]}}}}, "simulated_growth": {"about": "Simulated every 25 °C. Growth is the metal's atoms a nm² in the last cycle, and counts from 0.15. It's unlimited, as in chemical vapour deposition, if it's over 30 or if a dose of the precursor by itself still deposits over a quarter as much after 200 to 1,900 s of it, on the shared steps, which lack any traps or routes that this cycle's add. That deposit may then still be changing, by tenfold or more. What one reactant deposits otherwise is named at about that share, and etching is a net loss of the metal. Such rates assume an endless supply of gas. Self-limited growth needn't be saturated, since the cycle may clear the residues that stop a reactant by itself. A window is where growth is self-limited, the metal's share of the deposit is within 9 at.% of the film's, the precursor doesn't go on depositing with its residues, and no foreign solid is named. One is named only if it's favoured at the end of every dose (in unlimited growth, of the precursor's), among the elements and the incomplete set of compounds, nearly all binary, that were calculated. The face also has to hold over one atom a nm² of each of its foreign elements, even if only in whole ligands, so a solid may be favoured within a window too. Of several, the one that gains most for each of its atoms is named, though another may be more stable. All four functionals put every checked deposition from a halide, a carbonyl or RuO4 too far uphill, by about half of its enthalpy's mean size, so a lack of growth, or etching, may be false even where they agree.", "doubt": "Any metal from the precursor by itself grows at this compound face's rates, though it would soon cover the face, so such growth may be false. The precursor's carbon has no sink in the model's main runs, so any that stays shuts the face, and limits the growth by assumption. A lack of deposition by the precursor alone, or a window's upper end, is therefore no sign that it's stable. In the other limit, if its carbon can also become graphite with no barrier, which may be too easy, the precursor alone first goes on depositing at 350 °C in rev-vdW-DF2. Only bare C atoms and chains become graphite, so any other fragments can jam the face, and delay that by over 100 K.", "rev-vdW-DF2": {"outcomes": {"50 to 175 °C": "no growth of RuSi", "200 to 250 °C": "no growth of RuSi, with solid SiC favoured", "275 to 350 °C": "self-limited growth, off the film's composition, with solid SiC favoured", "375 to 650 °C": "self-limited growth, off the film's composition"}, "°C": [100, 150, 200, 250, 300, 350, 400], "Ru in a cycle": [0, 0, 0, 0.059, 0.8, 1.2, 1.4], "Si in a cycle": [0, 0, 0, 0.088, 1.2, 1.9, 2.1], "Ru from the precursor alone, with no sink for its carbon": [0, 0, 0, 0, 0.0097, 0, 0], "Ru from the precursor alone, if its residues can form solids, and its carbon graphite, with no barrier": [0, 0, 0, 0, 0.012, 0.63, 2.7], "C left in broken ligands by its first dose": [9.4, 9.4, 9.4, 9.4, 9.6, 10, 13], "at_250_°C_where_the_cycles_give_no_growth": {"left_on_each_nm2": {"Si*": 14, "Ru(cyclo[CCHCHCHCH])*": 1.6, "Ru(Cp)*": 1.4}, "most_limiting_step": "Ru(cyclo[CCHCHCHCH])* → Ru* + cyclo[CCHCHCHCH]*, in the dose and purge of SiH4. Its barrier on the bare face is 1.74 eV. Made ten times faster both ways, it raises the growth a few cycles later from 0.059 to 0.4, the most of 16 tried that pile up no residue. Over the last 20 of 200 more cycles the mean growth is 0.4 with that haste, and 0.059 without. It makes a bare adatom, which real growth may not need."}}, "r²SCAN+rVV10": {"outcomes": {"50 to 200 °C": "no growth of RuSi", "225 to 275 °C": "no growth of RuSi, with solid SiC favoured", "300 to 375 °C": "self-limited growth, off the film's composition, with solid SiC favoured", "400 to 650 °C": "self-limited growth, off the film's composition"}, "°C": [100, 150, 200, 250, 300, 350, 400], "Ru in a cycle": [0, 0, 0, 0.0066, 0.33, 1.0, 1.5], "Si in a cycle": [0, 0, 0, 0.0099, 0.49, 1.6, 2.2], "Ru from the precursor alone, with no sink for its carbon": [0, 0, 0, 0, 0, 0.025, 0], "Ru from the precursor alone, if its residues can form solids, and its carbon graphite, with no barrier": [0, 0, 0, 0, 0, 0.071, 1.9], "C left in broken ligands by its first dose": [9.1, 9.4, 9.4, 9.4, 9.5, 9.7, 12], "at_275_°C_where_the_cycles_give_no_growth": {"left_on_each_nm2": {"Si*": 14, "Ru(Cp)*": 2.2, "Ru(cyclo[CCHCHCHCH])*": 0.75}, "most_limiting_step": "Ru(cyclo[CCHCHCHCH])* → Ru* + cyclo[CCHCHCHCH]*, in the dose and purge of SiH4. Its barrier on the bare face is 1.79 eV. Made ten times faster both ways, it raises the growth a few cycles later from 0.062 to 0.36, the most of 16 tried that pile up no residue. Over the last 20 of 200 more cycles the mean growth is 0.36 with that haste, and 0.062 without. It makes a bare adatom, which real growth may not need."}}, "optB88-vdW": {"outcomes": {"50 to 100 °C": "no growth of RuSi", "125 to 225 °C": "no growth of RuSi, with solid SiC favoured", "250 to 350 °C": "self-limited growth, off the film's composition, with solid SiC favoured", "375 to 650 °C": "self-limited growth, off the film's composition"}, "°C": [100, 150, 200, 250, 300, 350, 400], "Ru in a cycle": [0, 0, 0, 0.16, 0.94, 1.1, 1.3], "Si in a cycle": [0, 0, 0, 0.24, 1.4, 1.7, 1.9], "Ru from the precursor alone, with no sink for its carbon": [0, 0, 0, 0, 0.0057, 0.0062, 0], "Ru from the precursor alone, if its residues can form solids, and its carbon graphite, with no barrier": [0, 0, 0, 0, 0.0072, 0.2, 1.9], "C left in broken ligands by its first dose": [8.4, 9.2, 9.4, 9.4, 9.6, 11, 12], "at_225_°C_where_the_cycles_give_no_growth": {"left_on_each_nm2": {"Si*": 14, "Ru(Cp)*": 3.0}, "most_limiting_step": "Ru(cyclo[CCHCHCHCH])* → Ru* + cyclo[CCHCHCHCH]*, in the dose and purge of SiH4. Its barrier on the bare face is 1.60 eV. Made ten times faster both ways, it raises the growth a few cycles later from 0.0096 to 0.066, the most of 17 tried that pile up no residue. Over the last 20 of 200 more cycles the mean growth is 0.066 with that haste, and 0.0096 without. It makes a bare adatom, which real growth may not need."}}, "RPBE": {"outcomes": {"50 to 650 °C": "no growth of RuSi"}, "°C": [100, 150, 200, 250, 300, 350, 400], "Ru in a cycle": [0, 0, 0, 0, 0, 0, 0], "Si in a cycle": [0, 0, 0, 0, 0, 0, 0], "Ru from the precursor alone, with no sink for its carbon": [0, 0, 0, 0, 0, 0, 0], "Ru from the precursor alone, if its residues can form solids, and its carbon graphite, with no barrier": [0, 0, 0, 0, 0, 0, 0], "C left in broken ligands by its first dose": [0, 0, 0, 0, 0, 0, 0], "at_400_°C_where_the_cycles_give_no_growth": {"left_on_each_nm2": {"Si*": 14}, "most_limiting_step": "RuCp2* → Ru(cyclo[CCHCHCHCH])(Cp)* + H*, in the dose and purge of RuCp2. Its barrier on the bare face is 0.67 eV. Made ten times faster both ways, it raises the growth a few cycles later from 3.8e-07 to 3.8e-06, the most of 26 tried that pile up no residue. Over the last 20 of 200 more cycles the mean growth is 3.8e-06 with that haste, and 3.8e-07 without."}}, "rev-vdW-DF2, if every adsorbate crowds every other": {"50 to 425 °C": "no growth of RuSi", "450 °C": "no growth of RuSi; the precursor by itself deposits more if its residues can form RuC (which is unstable to its elements at 300 °C, and so stands for an impure film)", "475 °C": "no growth of RuSi", "500 to 650 °C": "no growth of RuSi; the precursor by itself deposits more if its residues can form RuC (which is unstable to its elements at 300 °C, and so stands for an impure film)"}}, "one_simulated_cycle": {"about": "Cycle 8 of rev-vdW-DF2's simulation at 350 °C, on each nm². Only the largest amounts are given.", "doses": [{"dose": "RuCp2", "gases_given_off_less_taken_up": {"RuCp2(g)": -1.3, "H2(g)": 0.71, "C2H2(g)": 0.017}, "left_after_its_purge": {"Si*": 13, "CHCHC*": 1.1, "Ru(cyclo[CCHCHCHCH])(Cp)*": 1.1, "cyclo[CCHCHCHCH]*": 0.29, "C2*": 0.12, "Ru(cyclo[CCHCHCHCH])*": 0.072}, "change_in_solids": {"Ru2Si3(s)": 0.14}}, {"dose": "SiH4", "gases_given_off_less_taken_up": {"H2(g)": 4.3, "SiH4(g)": -1.9, "RuCp2(g)": 0.11, "C2H2(g)": 0.091}, "left_after_its_purge": {"Si*": 14, "CHCHC*": 2.2, "Ru(cyclo[CCHCHCHCH])(Cp)*": 0.59, "cyclo[CCHCHCHCH]*": 0.34, "C2*": 0.24}, "change_in_solids": {"Ru2Si3(s)": 0.21}}, {"dose": "H2", "gases_given_off_less_taken_up": {"H2(g)": -6.3, "C2H4(g)": 3.1, "CpH(g)": 1.0, "CH4(g)": 0.91, "SiH4(g)": 0.072}, "left_after_its_purge": {"Si*": 14, "C*": 0.64, "cyclo[CCHCHCHCH]*": 0.21, "C2*": 0.17, "CHCHC*": 0.11, "Ru(cyclo[CCHCHCHCH])*": 0.067}, "change_in_solids": {"Ru2Si3(s)": 0.27}}]}, "simulated_window_up_to_400_°C": {"rev-vdW-DF2": "none", "r²SCAN+rVV10": "none", "optB88-vdW": "none", "RPBE": "none", "agreement": "No functional has one.", "rev-vdW-DF2, if every adsorbate crowds every other": "none", "self-limited growth, without the window's other conditions": {"rev-vdW-DF2": "275 to 400 °C", "r²SCAN+rVV10": "300 to 400 °C", "optB88-vdW": "250 to 400 °C", "RPBE": "none"}}}